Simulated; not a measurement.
{"formula": "CuWO4", "space_group": "P-1", "property": "relaxed structure and formation energy", "method": {"name": "r²SCAN", "program": "dft", "known_error": "On oxides and halides in our tests, it missed measured formation enthalpies by 0.07 eV per atom and volumes by 1% on average. Its competing phases and elements may have used one too. Put on one zero, their energies agreed within 0.13 meV per atom in nine of ten, but about one magnetic run in fifty ended in another state."}, "notes": ["A learned potential took the relaxation's first steps, and DFT finished it. No distortion of lower symmetry was looked for, except any that an order of spins or orbitals brings, so the crystal may be unstable against one.", "The values with spin–orbit coupling rest on a further run, with no atom moved and the spins started along c. All the others leave it out.", "The hull is built from a list of measured and predicted phases of these elements, in the same method. Most of those were relaxed by a learned potential and then loosely by DFT, which in a few left the potential's cell as it was.", "In our tests the cohesive energies of 22 transition metals missed by 0.4 eV per atom on average, and a compound carries its elements' errors in proportion.", "A label such as O1 counts that element's sites, in the structure's order.", "The formation energy is relative to fcc Cu, bcc W and O₂ molecules.", "Its gap is called direct or indirect in the zone of the magnetic cell, which is twice as large as the crystal's primitive cell and folds its bands.", "r²SCAN can choose the wrong magnetic order, or give one to a crystal that really has none."], "caution": "Some of these results are doubtful; see the notes after them.", "values": {"formation_energy_eV_per_atom": -1.795, "energy_above_hull_meV_per_atom": 4, "cohesive_energy_eV_per_atom": 5.67, "band_gap_eV": 1.28, "gap_is_direct": false, "least_direct_gap_eV": 1.3, "density_g_per_cm3": 7.74, "volume_Å3_per_atom": 11.13, "magnetic_order": "antiferromagnetic", "kind_of_order_is_decided_in_this_method": true, "net_moment_μB_per_formula_unit": 0.0, "formation_energy_with_spin_orbit_eV_per_atom": -1.786, "band_gap_with_spin_orbit_eV": 1.26, "dimensions_of_bonding": 3, "is_polar": false, "nearest_neighbours_Å": {"W–O": 1.77, "Cu–O": 1.93}, "neighbours": {"Cu": "6 O (4 at 1.93 to 1.98 and 2 at 2.42 to 2.47 Å) [CuO₆ octahedron, uneven bonds, angles 81 to 100°]", "W": "6 O at 1.77 to 2.20 Å [WO₆ octahedron, uneven bonds, angles 74 to 103°]", "O1": "1 W at 1.85 Å and 2 Cu at 1.96 and 1.98 Å", "O2": "1 W at 1.77 Å and 2 Cu at 1.93 and 2.47 Å", "O3": "2 W at 1.81 and 2.20 Å and 1 Cu at 2.42 Å", "O4": "1 Cu at 1.95 Å and 2 W at 2.00 and 2.02 Å"}, "shortest_distances_of_other_pairs_Å": {"Cu–Cu": 2.97, "W–W": 3.16, "Cu–W": 3.44}, "lowest_mixture_of_other_formulas": [{"formula": "WO3", "space_group": "Pbcn", "share_of_atoms": 0.667, "formation_energy_eV_per_atom": -2.313, "structure_is_from": "the Materials Project"}, {"formula": "CuO", "space_group": "C2/c", "share_of_atoms": 0.333, "formation_energy_eV_per_atom": -0.771, "structure_is_from": "the Materials Project"}], "energy_above_that_mixture_meV_per_atom": 4}, "measured": ["Measured at an unlisted temperature: a = 4.710 Å, b = 4.885 Å, c = 5.845 Å, α = 88.35°, β = 82.80° and γ = 87.49° (Schofield et al., Acta Crystallographica B, 1997; COD 2101692). The relaxed volume is 0.2% larger. In the measured cell, the relaxed fractional coordinates put every atom within 0.05 Å of its measured place.", "The measured optical gap is 2.3 eV, from a fit that assumes an indirect gap, at room temperature, by optical absorption, on a single crystal, taken here to be of the form with space group P-1 (Lacomba-Perales et al., arXiv:0807.2115, 2008).", "The measured magnetic order is antiferromagnetic, at low temperature (Forsyth et al., Journal of Physics: Condensed Matter, 1991).", "The measured ordered moment of its Cu atoms is 0.67 μB (quoted by Ruiz-Fuertes et al., arXiv:1005.0262, 2010).", "The measured Néel temperature is 23 K (quoted by Ruiz-Fuertes et al., arXiv:1203.2076, 2012).", "The measured bulk modulus is 139 ± 6 GPa, with a pressure derivative of 4, by x-ray diffraction under pressure, on a powder (Ruiz-Fuertes et al., arXiv:1005.0262, 2010).", "The measured pressure of the first change of structure is 10 GPa, to the monoclinic wolframite type (P2/c), by x-ray diffraction, on a powder (Ruiz-Fuertes et al., arXiv:1005.0262, 2010).", "A real order can be non-collinear, or repeat over a longer distance than any of the few arrangements that are calculated.", "An ordered moment that is measured by neutrons includes the orbital part, and in an antiferromagnet is lowered by zero-point fluctuations of the spins, while a calculated one is the spin within a sphere.", "Measured: band gap 2.3 eV.", "Measured: density 7.5 g/cm³ (298 K).", "Measured: density 7.79 g/cm³ (distorted wolframite, single crystal, X-ray density, X-ray diffraction).", "Measured: formation enthalpy -1105 kJ/mol (298 K).", "Measured: formation enthalpy -1105 kJ/mol, or -1.9088 eV/atom (298 K).", "Measured: volume 11.02 Å³/atom (diffraction).", "Measured: volume 11.10 Å³/atom (diffraction)."], "structure": {"cell": {"a": 4.72, "b": 4.874, "c": 5.874, "alpha": 87.78, "beta": 82.03, "gamma": 86.96}, "sites": [["Cu", "2i", 0.0065, 0.2476, 0.3447], ["W", "2i", 0.4779, 0.2551, 0.8279], ["O", "2i", 0.2348, 0.9036, 0.3806], ["O", "2i", 0.2491, 0.4297, 0.649], ["O", "2i", 0.2832, 0.9485, 0.911], ["O", "2i", 0.2858, 0.4289, 0.1206]], "relaxed_in": "r²SCAN", "before_relaxation": {"source": "a measured one from the Crystallography Open Database", "space_group": "P-1", "cell": {"a": 4.71, "b": 4.885, "c": 5.845, "alpha": 88.35, "beta": 82.8, "gamma": 87.49}, "sites": [["Cu", "2i", 0.0065, 0.2445, 0.3392], ["W", "2i", 0.4775, 0.2553, 0.8271], ["O", "2i", 0.2365, 0.9015, 0.3802], ["O", "2i", 0.2527, 0.4255, 0.6433], ["O", "2i", 0.2825, 0.9465, 0.909], ["O", "2i", 0.2845, 0.4271, 0.1222]]}}, "notes_on_the_results": {"notes": ["Through its 6 O, Cu shares edges with 2 Cu, and corners with 8 W. Through its 6 O, W shares edges with 2 W, and corners with 8 Cu.", "Another structure of this formula, one from the Materials Project in space group P2/c, lies 12 meV per atom above the crystal.", "The relaxed crystal is itself among the listed phases, one from the Materials Project, and the Materials Project or the COD lists a sample in its space group.", "Without a U, the gap in r²SCAN of a compound with moments on an open d shell can be several times too narrow."]}, "run_times": {"relaxation_and_ground_state": ["r²SCAN single point, 2 runs (12 atoms): 9 s (140 k-points, light settings) and 17 s (72 k-points, spin-polarised) on 4 vCPUs (AMD EPYC).", "r²SCAN single point, 25 runs (spin-polarised): from 7 s (12 atoms, 144 k-points, light settings) to 22 s (24 atoms, 160 k-points) on 16 vCPUs (AMD EPYC), summing to 5.2 min.", "r²SCAN relaxation, 3 runs (spin-polarised): from 12 s (24 atoms, 36 k-points, 6 steps) to 40 s (24 atoms, 160 k-points, 6 steps) on 16 vCPUs (AMD EPYC), summing to 69 s.", "r²SCAN single point with band energies, 3 runs (24 atoms, spin-polarised): from 12 s (24 k-points, bands at 16 k-points) to 42 s (160 k-points, bands at 155 k-points) on 16 vCPUs (AMD EPYC), summing to 82 s.", "r²SCAN+SOC single point with band energies (24 atoms, 24 k-points, bands at 16 k-points): 1.8 min on 16 vCPUs (AMD EPYC).", "Together these used 2.6 vCPU-hours."]}}